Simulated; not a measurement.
{"formula": "MgCd(AsO4)F", "space_group": "C2/c", "property": "relaxed structure and formation energy", "method": {"name": "r²SCAN", "program": "dft", "known_error": "On oxides and halides in our tests, it missed measured formation enthalpies by 0.07 eV per atom and volumes by 1% on average. Its competing phases and elements may have used any of our builds. Put on one zero, their energies agreed within 0.13 meV per atom in nine of ten, but about one magnetic run in fifty ended in another state."}, "notes": ["A learned potential took the relaxation's first steps, and DFT finished it. No distortion of lower symmetry was looked for, except any that an order of spins or orbitals brings, so the crystal may be unstable against one.", "The hull is built from a list of measured and predicted phases of these elements, in the same method. Most of those were relaxed by a learned potential and then loosely by DFT, which in a few left the potential's cell as it was.", "A label such as O1 counts that element's sites, in the structure's order.", "Our list of phases has no other structure of this formula, so none was compared.", "The gap in r²SCAN is typically 20 to 30% too narrow, by our tests."], "values": {"formation_energy_eV_per_atom": -2.126, "energy_above_hull_meV_per_atom": 0, "cohesive_energy_eV_per_atom": 4.36, "band_gap_eV": 3.32, "gap_is_direct": true, "least_direct_gap_eV": 3.32, "density_g_per_cm3": 5.13, "volume_Å3_per_atom": 11.93, "magnetic_order": "none", "dimensions_of_bonding": 3, "is_polar": false, "nearest_neighbours_Å": {"As–O": 1.69, "Mg–F": 1.93, "Cd–F": 2.23}, "neighbours": {"Mg": "2 F at 1.93 Å and 4 O (2 at 2.05 and 2 at 2.11 Å) [MgF₂O₄ octahedron, angles 85 to 95°]", "Cd": "1 F at 2.23 Å and 6 O (2 at 2.35, 2 at 2.39 and 2 at 2.70 Å) [2 more O at 3.13 Å]", "As": "4 O (2 at 1.69 and 2 at 1.70 Å) [AsO₄ tetrahedron, angles 103 to 114°]", "O1": "1 As at 1.70 Å, 1 Mg at 2.11 Å and 2 Cd at 2.35 and 2.70 Å", "O2": "1 As at 1.69 Å, 1 Mg at 2.05 Å and 1 Cd at 2.39 Å", "F": "2 Mg at 1.93 Å (135° apart) and 1 Cd at 2.23 Å"}, "shortest_distances_of_other_pairs_Å": {"Mg–Cd": 3.39, "Mg–Mg": 3.56}, "lowest_mixture_of_other_formulas": [{"formula": "Cd2(AsO4)F", "space_group": "C2/c", "share_of_atoms": 0.5, "formation_energy_eV_per_atom": -1.665, "structure_is_from": "the Materials Project"}, {"formula": "Mg2(AsO4)F", "space_group": "Cc", "share_of_atoms": 0.5, "formation_energy_eV_per_atom": -2.554, "structure_is_by_analogy": true}], "energy_above_that_mixture_meV_per_atom": -17}, "structure": {"cell": {"a": 6.608, "b": 8.859, "c": 7.118, "beta": 113.64}, "sites": [["Mg", "4a", 0, 0, 0], ["Cd", "4e", 0, 0.3354, 0.25], ["As", "4e", 0, 0.6786, 0.25], ["O", "8f", 0.1197, 0.2133, 0.6261], ["O", "8f", 0.1777, 0.4399, 0.9243], ["F", "4e", 0, 0.0834, 0.25]], "relaxed_in": "r²SCAN", "before_relaxation": {"source": "a calculated one from the Open Quantum Materials Database", "space_group": "C2/c", "cell": {"a": 6.608, "b": 8.887, "c": 7.039, "beta": 113.69}, "sites": [["Mg", "4a", 0, 0, 0], ["Cd", "4e", 0, 0.3357, 0.25], ["As", "4e", 0, 0.6783, 0.25], ["O", "8f", 0.1204, 0.2128, 0.6219], ["O", "8f", 0.1797, 0.4407, 0.9308], ["F", "4e", 0, 0.0818, 0.25]]}}, "notes_on_the_results": {"notes": ["Through its 4 O and 2 F, Mg shares edges with 4 Cd, and corners with 2 Mg (Mg–F–Mg 135°) and 4 As. Through its 6 O and 1 F, Cd shares edges with 4 Mg, 2 Cd and 1 As, and corners with 4 As. Through its 4 O, As shares an edge with 1 Cd, and corners with 4 Mg and 4 Cd.", "The formation energy is relative to hcp Mg, hcp Cd, black As (not its usual form), O₂ molecules and F₂ molecules.", "No moments survive from a start with parallel spins.", "The band gap is direct, at Γ."]}, "run_times": {"relaxation_and_ground_state": ["The learned potential PET-MAD, first guess at the structure, which DFT may not use (16 atoms): 12 s on 4 vCPUs (AMD EPYC).", "r²SCAN single point (16 atoms, 48 k-points, spin-polarised): 8 s on 4 vCPUs (AMD EPYC).", "r²SCAN single point (16 atoms, 245 k-points): 13 s on 16 vCPUs (Intel Xeon).", "r²SCAN relaxation (16 atoms, 48 k-points, 5 steps): 10 s on 16 vCPUs (Intel Xeon).", "r²SCAN single point with band energies (16 atoms, 48 k-points, bands at 104 k-points): 8 s on 16 vCPUs (Intel Xeon).", "r²SCAN single point with band energies (16 atoms, 48 k-points, bands at 15 k-points): 11 s on 4 vCPUs (Intel Xeon).", "Together these used 10 vCPU-minutes."]}}